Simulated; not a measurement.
{"formula": "Sc4NiIr2Zn", "space_group": "R-3m", "property": "electric field gradients and quadrupole couplings", "method": {"name": "r²SCAN", "program": "dft", "known_error": "In our tests on 74 crystals, 83 quadrupole couplings of various elements lay typically 10% from the measured ones, and within 25% four times in five, though small ones can be far off."}, "notes": ["Spin–orbit coupling is left out, which can move the gradients at and beside Ir. In our tests it moved some heavy elements' by next to nothing, and Bi's in Bi₂Se₃ by over half."], "caution": "Some of these results are doubtful; see the notes after them.", "values": {"sites": null}, "structure": {"cell": {"a": 4.558, "c": 22.341}, "sites": [["Sc", "6c", 0, 0, 0.1223], ["Sc", "6c", 0, 0, 0.3726], ["Ni", "3a", 0, 0, 0], ["Ir", "6c", 0, 0, 0.2494], ["Zn", "3b", 0, 0, 0.5]], "relaxed_in": "r²SCAN", "starting_structure": "a calculated one from the Alexandria database"}, "ground_state": {"method": "r²SCAN", "program": "dft", "energy_above_hull_meV_per_atom": 5, "magnetic_order": "none"}, "notes_on_the_results": {"notes": ["The gradients are for atoms at rest. Vzz is the tensor's principal value of largest size, in 10²¹ V/m², and η its asymmetry. C_Q is the size of eQVzz/h, for ¹⁹¹Ir, which has spin 3/2 and Q = +816 mb (Stone, IAEA, INDC(NDS)-0833, 2021). A site's number counts its element's sites in the structure's order. None is given as a value, since a gradient at Ir didn't settle.", "The gradient at Ir didn't settle, since its Vzz of about −0.08 changes by 0.25 on a coarser mesh of k-points.", "Vzz at other sites: Sc1 −0.34, Sc2 +0.39, Ni +0.31, Zn −0.30.", "At another element's site that isn't called unsure, a coarser mesh of k-points may change the gradient by up to a quarter, or by 0.04 × 10²¹ V/m² where it is small."]}, "run_times": {"this_property": ["r²SCAN single point with electric field gradients (8 atoms, 2,916 k-points, 800 eV cutoff): 42 s on 16 vCPUs (AMD EPYC).", "r²SCAN single point with electric field gradients (8 atoms, 1,372 k-points, 800 eV cutoff): 97 s on 4 vCPUs (AMD EPYC).", "Together these used 18 vCPU-minutes."]}}